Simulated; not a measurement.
{"formula": "Ag2Au5Zn5", "space_group": "C2/m", "property": "plasma frequency and Fermi velocity", "method": {"name": "r²SCAN", "program": "The DFT code and BoltzTraP2 26.3.1", "known_error": "In our tests on 28 metals, its plasma frequencies missed the measured ones by 13% in the median and were mostly too high, most of all in the magnets Fe and FeSn, at 1.7 and 2.6 times the measured."}, "notes": ["BoltzTraP2 interpolated the bands from 2235 irreducible k-points. The sums over the Fermi surface are at 300 K, without spin–orbit coupling. The plasma frequency is Drude's, unscreened. All electrons are taken to have one mean free path λ, which isn't calculated. Correlations that make electrons heavier are left out."], "values": {"plasma_frequency_eV": 7.23, "rms_fermi_velocity_1e5_m_per_s": 11.1, "resistivity_times_mean_free_path_1e-16_ohm_m2": 10.8, "lowest_plasma_frequency_eV": 6.64, "highest_plasma_frequency_eV": 7.62, "resistivity_times_mean_free_path_along_best_axis_1e-16_ohm_m2": 9.95, "resistivity_times_mean_free_path_along_worst_axis_1e-16_ohm_m2": 12.4}, "structure": {"cell": {"a": 11.976, "b": 3.866, "c": 9.333, "beta": 116.54}, "sites": [["Ag", "4i", 0.4197, 0, 0.7507], ["Au", "2a", 0, 0, 0], ["Au", "4i", 0.1114, 0, 0.7726], ["Au", "4i", 0.1557, 0, 0.4967], ["Zn", "2d", 0, 0.5, 0.5], ["Zn", "4i", 0.2459, 0, 0.2643], ["Zn", "4i", 0.3398, 0, 0.0012]], "relaxed_in": "r²SCAN", "starting_structure": "a calculated one from the Alexandria database"}, "ground_state": {"method": "r²SCAN", "program": "dft", "energy_above_hull_meV_per_atom": 40, "magnetic_order": "none"}, "notes_on_the_results": {"notes": ["The plasma frequency is 7.62 eV at 5° from a, 7.39 along b and 6.64 at 5° from the normal to the ab plane, with a root mean square of 7.23. On their own k-mesh, these sums have 0.26 states per eV and atom at the Fermi level.", "The resistivity times λ is 9.95 × 10⁻¹⁶ Ω m² at 4° from a, 10.3 along b and 12.4 at 4° from the normal to the ab plane, with a harmonic mean of 10.8."]}, "run_times": {"this_property": ["r²SCAN single point with band energies, 9 runs (12 atoms, 240 k-points): from 16 s (bands at 111 k-points) to 49 s (bands at 745 k-points) on 16 vCPUs, summing to 4.2 min.", "BoltzTraP2, band interpolation and Boltzmann transport, 4 runs (12 atoms, 6 bands): from 14 s (111 irreducible k-points) to 36 s (2,235 irreducible k-points) on 4 vCPUs (AMD EPYC), summing to 82 s.", "Together these used 72 vCPU-minutes."]}}